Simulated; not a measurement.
{"material": "amorphous SiO₂/largely crystalline HfO₂ with an oxide layer of 50% Ag and 50% Dy", "family": "dipole layers between amorphous silica and largely crystalline hafnia", "design": {"dopant": "Ag", "codopant": "Dy", "share": 50}, "added_cations_1e14_per_cm2": {"Ag": 3.63, "Dy": 3.63}, "method": "Learned potentials made this structure. NEP89 quenched the two films, and PET-MAD relaxed them, and then, with every mass set to 25 u, melted the middle of the stack at 5000 K, held it at 3200 K for 4.5 ps, cooled it to 1400 K in 9 ps and then to 100 K, and relaxed it. r²SCAN in our DFT code at 500 eV (PAW, Γ point, dipole correction) then relaxed it for up to 12 steps, towards 0.12 eV/Å. Atoms tagged 0 stayed where the potentials put them, and those tagged 2 moved as one body. The undoped stacks' and crystalline oxides' values were calculated beforehand in our DFT code, with the same PAW files. A threshold shift is the vacuum step of a blank, which is the same stack with a layer of HfO₂, less this stack's. The learned potential is poor for open 4f shells, so it melted Y in place of Dy, and only the DFT relaxation tells the two apart. There Dy is trivalent, with its 4f electrons held in the core, so their levels are left out of the gap.", "check_against_measurements": "This method missed its check: for six elements, differences between mean shifts were 0.32 V off, where 0.25 was allowed and predicting no change gives 0.44. That supports a large change's direction, and not its size. The other quantities are unchecked. No measured shift was compared for Ag. Measured with Dy alone, in other stacks: about −0.25 V from a 1 nm cap, of which an unknown share reached the interface (Van Elshocht et al., Journal of Vacuum Science and Technology B 27, 209, 2009).", "limits": "There is no silicon channel, gate metal or fixed charge, and the layer was put at the interface by hand. The potentials have no explicit long-range electrostatics. PET-MAD's energies favour large dipoles more than r²SCAN's do, so it probably exaggerates differences between layers. The slab's free faces can set its gap. The melt's height is fixed by an assumed volume for each oxide, which the added thickness mostly repeats.", "note": "This is one small glass. Its step scatters from glass to glass by 0.6 to 1.2 V, depending on the layer, so only the mean of many is a prediction. A state's shares are as our DFT code divides it among the atoms, and another division would give other shares.", "caution": "Some of these results are doubtful; see the notes after them.", "zero_of_the_shifts": "The blank only adds HfO₂ to HfO₂, which should shift nothing, yet its vacuum step lies 0.26 ± 0.05 V from that of the stack with no layer, for an unknown cause. So the zero of these shifts is unsure by about that much, and those from the blank were mostly more negative than the measured ones.", "threshold_shift_of_all_cells_V": {"mean": -0.834, "standard_error": 0.084, "cells": 120, "mean_from_the_stack_with_no_layer": -0.566}, "r2SCAN": {"vacuum_step_hafnia_less_silica_eV": -0.074, "slab_gap_eV": 3.021, "highest_filled_state_shares": {"O": 0.37, "Si": 0.02, "Hf": 0.0, "Dy": 0.0, "Ag": 0.6}, "lowest_empty_state_shares": {"O": 0.47, "Si": 0.07, "Hf": 0.02, "Dy": 0.01, "Ag": 0.43}, "threshold_shift_V": -1.426, "largest_force_left_eV_per_angstrom": 0.105, "dopants": {"Ag": {"effective_coordination_number": 2.6, "oxygen_bond_angstrom": 2.277, "share_of_its_oxygens_on_Si": 0.67, "share_of_its_oxygens_on_Hf": 0.33}, "Dy": {"effective_coordination_number": 5.48, "oxygen_bond_angstrom": 2.275, "share_of_its_oxygens_on_Si": 0.43, "share_of_its_oxygens_on_Hf": 0.67}}, "Si_O_Si_bridges": 42, "oxygens_on_one_Si": 12, "O_O_bonds": 0}, "structure_from_the_learned_potentials": {"cell_angstrom": [10.5, 10.5, 29.0], "elements": "O Si O O O O Si O O O Si O O O Si O O Si O Si O Si O O O Si O Si Si O Si Si O O O O Si O O O O O Si O O O O O Si Si Si Si O O O O O O O O Si O O Si Si Si O O Si O Si O O Hf O Hf Hf Hf Hf O Hf O Hf Hf O O Hf O Hf O Hf O Hf O O Hf O O O Hf O Hf O O O O O O O O O O Hf O O O O O O O O O O O Hf Hf Hf O Hf O O Hf O O O O Hf O Hf O Hf O O O Dy O Ag O O O Ag O Dy Dy O Dy O O Ag Ag", "tags": "0101000010011010010001010111010000100011110111101101010110111110100100111122112212211212121122221111122122211221212221111222122111121211122221211111111111111111", "positions_angstrom": [[2.121, 7.28, 5.281], [6.177, 8.634, 10.0], [10.264, 1.556, 8.016], [3.325, 2.691, 12.011], [2.691, 8.242, 7.77], [8.355, 8.876, 6.835], [4.831, 10.38, 6.164], [0.05, 10.174, 6.055], [6.024, 9.04, 13.081], [6.27, 8.581, 8.403], [0.687, 0.964, 6.792], [2.497, 9.464, 11.685], [1.435, 2.638, 10.055], [10.127, 7.461, 5.652], [1.836, 7.983, 11.51], [0.096, 8.623, 8.068], [5.405, 4.219, 6.43], [5.429, 4.609, 10.042], [1.073, 3.748, 7.62], [0.381, 2.865, 8.775], [3.674, 9.359, 5.586], [7.179, 2.009, 13.591], [3.021, 3.514, 5.758], [6.479, 7.232, 10.707], [0.8, 4.905, 5.297], [4.83, 2.259, 11.662], [5.82, 2.696, 12.866], [5.626, 6.796, 17.002], [0.868, 6.426, 5.864], [5.263, 2.969, 10.246], [1.425, 3.586, 6.045], [3.498, 0.993, 8.387], [4.831, 1.484, 5.69], [4.603, 10.494, 7.757], [7.152, 9.693, 10.747], [6.742, 6.724, 6.673], [9.913, 8.779, 6.605], [4.023, 2.496, 7.989], [3.181, 0.658, 9.892], [1.784, 4.633, 11.848], [8.627, 8.814, 12.818], [8.201, 3.247, 13.54], [6.857, 8.356, 6.917], [4.308, 5.176, 11.078], [2.956, 7.014, 12.163], [9.648, 3.642, 9.453], [6.95, 4.801, 10.611], [1.055, 6.288, 7.483], [3.195, 5.367, 12.257], [7.203, 6.086, 11.576], [1.317, 7.613, 8.373], [9.484, 7.463, 12.827], [0.813, 2.128, 5.642], [0.464, 7.866, 12.298], [2.126, 0.716, 7.535], [4.808, 0.629, 11.752], [8.277, 7.908, 16.765], [6.137, 9.443, 5.921], [7.65, 0.684, 12.847], [1.503, 7.445, 9.981], [3.8, 10.136, 10.965], [0.912, 2.196, 12.761], [3.691, 5.278, 13.79], [5.452, 5.758, 7.044], [7.311, 9.666, 12.396], [3.242, 7.932, 6.252], [4.287, 6.706, 6.437], [4.612, 8.922, 10.328], [4.372, 2.923, 6.446], [5.309, 5.519, 8.65], [1.754, 2.964, 11.628], [8.8, 6.446, 11.704], [2.741, 8.106, 18.345], [5.962, 1.354, 19.768], [2.596, 3.348, 21.698], [4.347, 4.762, 22.184], [7.857, 4.354, 18.252], [0.716, 8.897, 18.012], [4.346, 10.009, 22.198], [6.101, 5.874, 21.904], [7.57, 9.228, 18.106], [9.595, 3.344, 21.702], [0.846, 4.76, 22.184], [2.423, 6.465, 19.636], [1.252, 2.333, 18.885], [2.596, 0.622, 21.902], [9.318, 6.711, 19.983], [4.345, 8.635, 23.669], [9.375, 6.395, 16.174], [7.842, 3.387, 23.657], [3.516, 9.3, 16.726], [9.295, 2.959, 18.353], [9.597, 2.093, 23.286], [2.596, 8.596, 21.714], [4.343, 3.39, 23.655], [0.847, 10.008, 22.198], [4.239, 0.202, 15.311], [0.52, 4.62, 16.221], [1.07, 10.338, 19.86], [0.55, 4.09, 18.256], [3.366, 7.912, 15.268], [7.848, 4.76, 22.187], [0.846, 6.194, 23.715], [6.358, 3.087, 18.636], [4.347, 0.951, 23.714], [6.093, 3.35, 21.7], [6.094, 8.597, 21.714], [7.923, 7.976, 19.537], [9.534, 5.698, 18.194], [0.847, 0.95, 23.716], [0.849, 3.388, 23.655], [9.474, 10.008, 18.053], [2.597, 7.341, 23.293], [4.111, 2.634, 19.469], [7.852, 6.194, 23.718], [9.596, 0.617, 21.906], [6.098, 0.622, 21.904], [0.812, 5.091, 20.082], [8.05, 4.764, 16.212], [9.596, 6.682, 14.202], [1.655, 9.91, 16.632], [9.598, 5.872, 21.9], [9.594, 8.593, 21.713], [4.346, 6.195, 23.713], [4.584, 4.35, 18.382], [7.845, 10.007, 22.2], [6.097, 2.098, 23.285], [8.049, 5.054, 20.131], [2.767, 1.112, 19.477], [6.331, 0.498, 17.87], [7.722, 0.317, 20.022], [2.597, 2.098, 23.283], [0.589, 7.564, 19.597], [2.595, 5.874, 21.899], [4.158, 5.455, 20.029], [0.627, 7.32, 16.676], [5.18, 1.485, 16.479], [7.847, 0.949, 23.719], [9.598, 7.34, 23.293], [0.847, 8.635, 23.669], [6.098, 7.343, 23.295], [6.295, 5.727, 18.056], [7.842, 8.634, 23.671], [6.059, 6.55, 15.458], [4.897, 7.43, 13.79], [4.456, 0.063, 20.139], [0.319, 3.333, 14.52], [6.678, 1.924, 15.13], [2.393, 5.01, 18.128], [3.642, 0.691, 17.738], [10.428, 5.546, 10.169], [6.504, 5.904, 13.0], [9.772, 1.15, 19.517], [6.443, 4.459, 14.773], [4.173, 6.088, 17.109], [2.335, 6.026, 15.97], [5.598, 8.38, 17.382], [4.735, 3.446, 16.442], [9.013, 3.284, 11.496], [2.378, 0.988, 14.219]]}, "structure_after_r2SCAN": {"cell_angstrom": [10.5, 10.5, 29.0], "elements": "O Si O O O O Si O O O Si O O O Si O O Si O Si O Si O O O Si O Si Si O Si Si O O O O Si O O O O O Si O O O O O Si Si Si Si O O O O O O O O Si O O Si Si Si O O Si O Si O O Hf O Hf Hf Hf Hf O Hf O Hf Hf O O Hf O Hf O Hf O Hf O O Hf O O O Hf O Hf O O O O O O O O O O Hf O O O O O O O O O O O Hf Hf Hf O Hf O O Hf O O O O Hf O Hf O Hf O O O Dy O Ag O O O Ag O Dy Dy O Dy O O Ag Ag", "tags": "0101000010011010010001010111010000100011110111101101010110111110100100111122112212211212121122221111122122211221212221111222122111121211122221211111111111111111", "positions_angstrom": [[2.121, 7.28, 5.281], [6.172, 8.734, 9.99], [10.264, 1.556, 8.016], [3.304, 2.767, 11.985], [2.691, 8.242, 7.77], [8.355, 8.876, 6.835], [4.831, 10.38, 6.164], [0.05, 10.174, 6.055], [6.078, 9.167, 13.022], [6.27, 8.581, 8.403], [0.687, 0.964, 6.792], [2.499, 9.539, 11.668], [1.445, 2.683, 10.031], [10.127, 7.461, 5.652], [1.851, 8.06, 11.473], [0.096, 8.623, 8.068], [5.405, 4.219, 6.43], [5.451, 4.644, 10.043], [1.073, 3.748, 7.62], [0.381, 2.865, 8.775], [3.674, 9.359, 5.586], [7.175, 2.176, 13.562], [3.021, 3.514, 5.758], [6.421, 7.331, 10.701], [0.8, 4.905, 5.297], [4.816, 2.342, 11.662], [5.792, 2.834, 12.848], [5.575, 7.033, 16.878], [0.868, 6.426, 5.864], [5.284, 3.014, 10.24], [1.425, 3.586, 6.045], [3.498, 0.993, 8.387], [4.831, 1.484, 5.69], [4.603, 10.494, 7.757], [7.155, 9.819, 10.681], [6.742, 6.724, 6.673], [9.913, 8.779, 6.605], [4.023, 2.496, 7.989], [3.173, 0.725, 9.895], [1.8, 4.727, 11.774], [8.687, 9.009, 12.709], [8.187, 3.414, 13.468], [6.857, 8.356, 6.917], [4.332, 5.227, 11.063], [2.976, 7.089, 12.098], [9.634, 3.654, 9.414], [6.973, 4.895, 10.58], [1.055, 6.288, 7.483], [3.211, 5.448, 12.22], [7.198, 6.196, 11.528], [1.317, 7.613, 8.373], [9.473, 7.616, 12.716], [0.813, 2.128, 5.642], [0.48, 7.964, 12.248], [2.126, 0.716, 7.535], [4.801, 0.718, 11.765], [8.222, 8.154, 16.579], [6.137, 9.443, 5.921], [7.64, 0.855, 12.792], [1.509, 7.473, 9.969], [3.801, 10.227, 10.979], [0.839, 2.332, 12.691], [3.702, 5.386, 13.749], [5.452, 5.758, 7.044], [7.337, 9.831, 12.334], [3.242, 7.932, 6.252], [4.287, 6.706, 6.437], [4.61, 9.035, 10.305], [4.372, 2.923, 6.446], [5.309, 5.519, 8.65], [1.746, 3.058, 11.595], [8.783, 6.625, 11.573], [2.676, 8.35, 18.16], [5.901, 1.583, 19.619], [2.526, 3.526, 21.492], [4.277, 4.94, 21.978], [7.794, 4.553, 18.08], [0.641, 9.138, 17.803], [4.276, 10.187, 21.991], [6.031, 6.052, 21.698], [7.52, 9.486, 17.934], [9.525, 3.522, 21.496], [0.776, 4.937, 21.978], [2.355, 6.707, 19.459], [1.189, 2.557, 18.71], [2.526, 0.8, 21.695], [9.258, 6.929, 19.801], [4.275, 8.813, 23.463], [9.295, 6.615, 16.031], [7.773, 3.565, 23.45], [3.472, 9.52, 16.568], [9.236, 3.178, 18.189], [9.527, 2.271, 23.08], [2.526, 8.774, 21.508], [4.273, 3.568, 23.449], [0.778, 10.186, 21.991], [4.236, 0.431, 15.168], [0.46, 4.838, 16.064], [1.006, 10.551, 19.651], [0.49, 4.306, 18.084], [3.331, 8.127, 15.105], [7.778, 4.938, 21.981], [0.776, 6.372, 23.509], [6.29, 3.297, 18.448], [4.277, 1.129, 23.508], [6.024, 3.528, 21.494], [6.024, 8.775, 21.508], [7.882, 8.202, 19.33], [9.466, 5.913, 18.015], [0.777, 1.128, 23.51], [0.779, 3.566, 23.448], [9.416, 10.273, 17.85], [2.527, 7.519, 23.087], [4.053, 2.861, 19.278], [7.782, 6.372, 23.511], [9.526, 0.795, 21.7], [6.029, 0.8, 21.697], [0.746, 5.316, 19.891], [7.979, 4.971, 16.06], [9.534, 6.796, 14.06], [1.602, 10.107, 16.401], [9.528, 6.05, 21.693], [9.525, 8.771, 21.506], [4.277, 6.373, 23.507], [4.528, 4.592, 18.218], [7.775, 10.185, 21.993], [6.027, 2.276, 23.078], [7.979, 5.274, 19.942], [2.7, 1.348, 19.329], [6.246, 0.718, 17.727], [7.661, 0.511, 19.834], [2.528, 2.276, 23.077], [0.52, 7.782, 19.372], [2.525, 6.052, 21.693], [4.09, 5.681, 19.844], [0.558, 7.541, 16.489], [5.102, 1.72, 16.372], [7.777, 1.126, 23.513], [9.528, 7.518, 23.087], [0.777, 8.813, 23.463], [6.028, 7.521, 23.089], [6.243, 5.948, 17.909], [7.772, 8.812, 23.464], [6.004, 6.755, 15.342], [4.88, 7.586, 13.686], [4.391, 0.293, 19.948], [0.291, 3.514, 14.422], [6.679, 2.112, 15.095], [2.321, 5.254, 17.941], [3.532, 0.919, 17.566], [10.363, 5.553, 10.191], [6.511, 6.022, 12.948], [9.712, 1.375, 19.346], [6.325, 4.619, 14.705], [4.113, 6.354, 16.994], [2.283, 6.255, 15.839], [5.55, 8.617, 17.234], [4.683, 3.696, 16.262], [9.02, 3.327, 11.459], [2.251, 1.2, 14.271]]}, "notes_on_the_results": {"known_limit": "Where our DFT code holds a lanthanide's 4f shell in the core, it uses pslibrary's PAW files with an added f projector. That projector was set by agreement with VASP, so a repeat in VASP isn't wholly independent. "}, "run_times": ["melt and quench of 2 cells with the learned potential PET-MAD, 64 runs (160 atoms): 2,062 to 4,887 s each on 4 vCPUs (AMD EPYC, Intel Xeon).", "r²SCAN relaxation in our DFT code, 120 runs (160 atoms): 135 to 909 s each on 16 vCPUs (AMD EPYC, Intel Xeon).", "HSE06 single point in our DFT code, 3 runs (160 atoms): 547 to 818 s each on 16 vCPUs (AMD EPYC)."]}